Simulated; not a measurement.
{"formula": "YBO2Se", "space_group": "Cmc2_1", "property": "point defect", "of": {"defect": "Cr on Y's site"}, "method": {"name": "r²SCAN supercell at one k-point, searched from several starting structures in PBEsol, corrected for its size, and set against HSE06's band edges", "program": "VASP 6.6.1, with our DFT code for the band edges and the permittivity, and pydefect 0.10.1 for the correction", "known_error": "Twenty-nine levels of Ti to Cu, nearly all in tetrahedral semiconductors, were 0.2 eV from measured ones on average, but both in gaps of over 3.5 eV were 0.8 too high; formation energies were 0.5 eV off for Schottky and Frenkel pairs, nearly all in halides, and a like calculation of neutral oxygen vacancies was 0.8 eV off."}, "notes": ["Charges from +4 to −3 were calculated, in a supercell of 50 atoms whose images lie 9.7 Å apart. There, at one mean-value k-point, away from Γ, VASP relaxed 51 defect structures with PBEsol, and then, with r²SCAN, the best at each charge that the defect held. A relaxation stops, often at its first step in the second functional, once it is predicted to gain under 4 meV more in the first or 8 meV in the second, and that gain is counted. One that runs out of steps may have up to 50 meV left. The size correction (after Kumagai and Oba) uses a static permittivity of 6.2 to 11.4 by axis.", "O₂ is taken as no richer than at 1000 K and 1 bar, and all else is at 0 K.", "The remaining notes are on the crystal's structure and ground state.", "The gap in r²SCAN is typically 20 to 30% too narrow, by our tests."], "caution": "Some of these results are doubtful; see the notes after them.", "structure": {"cell": {"a": 5.635, "b": 16.49, "c": 4.18}, "sites": [["Y", "4a", 0, 0.1805, 0], ["B", "4a", 0, 0.0403, 0.4118], ["O", "4a", 0, 0.0315, 0.0808], ["O", "4a", 0, 0.116, 0.5155], ["Se", "4a", 0, 0.31, 0.5076]], "relaxed_in": "r²SCAN", "starting_structure": "a calculated one from the Open Quantum Materials Database"}, "values": {"host_band_gap_eV": 3.28, "stable_charges": [0, -1, -2], "further_charges_may_be_stable": true, "transition_levels": [{"charges": "0/-1", "above_valence_band_eV": 1.72, "below_conduction_band_eV": 1.56}, {"charges": "-1/-2", "above_valence_band_eV": 3.21, "below_conduction_band_eV": 0.07}], "formation_energy_with_fermi_level_at_valence_band_top_eV": {"+3": 2.68, "+2": 2.17, "+1": 2.16, "0": 1.91, "-1": 3.63, "-2": 6.84}, "formation_energy_with_fermi_level_in_mid_gap_eV": 1.91, "growth_for_these_energies": {"favours_the_defect": "most", "chemical_potentials_from_elements_at_0_K_eV": {"Cr": -0.85, "Y": -4.28}, "in_equilibrium_with": ["solid YB₃O₆ (structure by analogy)", "solid Cr₂Se₃ from the Materials Project"]}, "unpaired_electrons": {"0": 3, "-1": 4, "-2": 5}, "capture_of_a_carrier": {"charge_before": -1, "captures": "hole", "zero_phonon_line_eV": 1.72, "relaxation_energy_eV": 0.71, "mean_phonon_energy_meV": 30, "huang_rhys_factor": 23.8, "classical_barrier_to_nonradiative_capture_eV": 0.36, "emission_peak_if_radiative_eV": 1.01, "emission_width_at_300_K_eV": 0.48}}, "ground_state": {"method": "r²SCAN", "program": "our DFT code", "energy_above_hull_meV_per_atom": 0, "magnetic_order": "none"}, "notes_on_the_results": {"notes": ["Aligned by the mean electrostatic potential, HSE06's valence-band top lies 0.30 eV below r²SCAN's, and its conduction-band bottom 0.21 eV above r²SCAN's, whose gap is 2.78 eV with the supercell's settings. Unless it is said below, a deep level stays put while those edges move, so its depth changes by that edge's shift.", "No positive state was found to be stable in the gap (though the crossing (+1/0) lies only 0.26 eV inside the valence band).", "At a charge of 0, with three unpaired electrons and 91% of the atoms' spin on one Cr, it has 1 O at 2.13 Å and 4 Se at 2.55 to 2.69 Å, where Y had 3 O at 2.29 to 2.48 Å and 4 Se at 2.82 to 3.01 Å (of which 2 O are now 2.72 Å away), and lies 0.3 Å off the site. At a charge of −1, with four unpaired electrons and 96% of the atoms' spin on one Cr, it has 2 O at 2.11 to 2.77 Å and 4 Se at 2.75 to 2.80 Å, where Y had 3 O at 2.29 to 2.48 Å and 4 Se at 2.82 to 3.01 Å (of which 1 O is now 2.88 Å away), and lies 0.3 Å off the site. At a charge of −2, with five unpaired electrons and 94% of the atoms' spin on one Cr, it has 3 O at 2.62 to 3.16 Å and 4 Se at 2.71 to 2.83 Å, where Y had 3 O at 2.29 to 2.48 Å and 4 Se at 2.82 to 3.01 Å, and lies 0.7 Å off the site.", "At a charge of −1 the defect can capture a hole from the valence-band top, which frees 1.72 eV. The atoms then move, by 3.7 amu^½ Å in mass-weighted distance, and give 0.71 eV to phonons, so the emission peaks at 1.01 eV. Of that relaxation, 0.27 eV is the correction for the cell's size, mostly for the ions' polarisation beyond it. The motion and its forces are only those within the cell. By the forces that set off that motion, the phonons' mean energy is 30 meV, and so the Huang–Rhys factor is 24. That makes the band 0.34 eV wide at half its height in the cold, and 0.48 eV at 300 K. The two states' parabolas cross 0.36 eV up, which is the classical barrier to capture without light. Any error in HSE06's gap passes into these energies. Stiff modes rule the phonons' mean energy, so the Huang–Rhys factor is a lower bound. This isn't the light of a transition within Cr's own d or f shells, which wasn't calculated. In our tests in GaN, this method's emission peaks were 0.15 to 0.9 eV too low.", "At a charge of −2 at least one starting structure didn't settle, or rearranged the whole cell, and is left out. Where Cr has a partly filled d or f shell, its levels are less sure, since r²SCAN misplaces such a shell. At a charge of +1 the defect misses being stable only because an empty level with a wide orbital is taken to move with the valence-band top. If that level is really the defect's own, the defect may turn positive in the gap after all. That near the conduction-band bottom, and at so high a charge, (−1/−2) may not lie in the gap at all, given the error of the correction for the cell's size.", "With the Fermi level at the valence-band top, the formation energy is 3.21 eV at a charge of +4 and 13.11 eV at −3. By these runs those charges are never stable, and in a larger cell the defect may not keep them.", "At a charge of +1, where it isn't stable, the last carriers may be the band's own, which only so small a cell holds near the defect. The size correction reaches 1.5 eV, so the energy at a charge of +3 is less sure. The level (−1/−2) lies inside r²SCAN's own conduction band, and would leave the gap if it moved with that edge to HSE06's. Only the nearest neighbours are listed, so longer bonds may be left out. HSE06 often makes so wide a gap too narrow, by a few tenths of an eV or, in the widest, by over 2 eV, so levels may lie further from one edge or both than is given, and one just inside the true gap may be missed. The edges' error also passes into the formation energies of charged states, and of those with a shallow or localised carrier."]}, "run_times": {"this_property": ["Our DFT code, r²SCAN single point (10 atoms, 48 k-points): 8 s on 4 vCPUs (AMD EPYC).", "Our DFT code, HSE06 single point with band energies (10 atoms, 48 k-points, bands at 2 k-points): 8.1 min on 16 vCPUs (AMD EPYC).", "Our DFT code, r²SCAN single point with band energies (10 atoms, 105 k-points, bands at 4 k-points): 11 s on 4 vCPUs (AMD EPYC).", "Our DFT code, r²SCAN DFPT Γ-point phonons, permittivity and Born charges with their ground state (10 atoms, 48 k-points, further k-points of its own for the field's response): 30 s on 16 vCPUs (AMD EPYC).", "pydefect, finite-size charge corrections, 58 runs: 2 to 4 s each on 4 vCPUs, summing to 2.3 min.", "Its runs, timed or not, include those on the perfect crystal, and any on an element, but not those behind its hull of competing phases."]}}